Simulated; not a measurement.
{"formula": "BaGeF6", "space_group": "R-3m", "property": "large polarons", "method": {"name": "r²SCAN, by Fröhlich's model and Feynman's solution of it, from the band masses, the Born charges and the vibrations at Γ", "program": "dft", "known_error": "In our tests on six simple semiconductors and halides, the electrons' coupling lay within 20% of the value that follows from measurements in five (listed by Devreese, arXiv:cond-mat/0004497) and was half of it in CuCl (whose measured phonon we took from memory), and holes, edges of d or f bands and compounds of Pb, Bi or Po weren't tested."}, "notes": ["Masses are in electron masses, at the polar phonons' energy from each band edge, and α is the Fröhlich coupling. The model leaves out short-range forces, which can trap a carrier whatever its α.", "The remaining notes are on the crystal's structure and ground state.", "The gap of a halide in r²SCAN is typically 25 to 35% too narrow, by our tests."], "caution": "Some of these results are doubtful; see the notes after them.", "structure": {"cell": {"a": 7.341, "c": 7.108}, "sites": [["Ba", "3a", 0, 0, 0], ["Ge", "3b", 0, 0, 0.5], ["F", "18h", 0.1137, 0.8863, 0.6515]], "relaxed_in": "r²SCAN", "starting_structure": "a measured one from the Crystallography Open Database"}, "values": {"electron_frohlich_coupling": null, "electron_polaron_binding_meV": null, "electron_polaron_mass_m_e": null, "hole_frohlich_coupling": null, "hole_polaron_binding_meV": null, "hole_polaron_mass_m_e": null, "mean_longitudinal_polar_phonon_meV": null}, "ground_state": {"method": "r²SCAN", "program": "dft", "energy_above_hull_meV_per_atom": 0, "magnetic_order": "none"}, "notes_on_the_results": {"notes": ["A vibration at Γ is imaginary, at 34i cm⁻¹, so the crystal would distort. That vibration's kinetic energy is 100% F.", "ε∞ is 2.25. What follows is for the undistorted crystal, and leaves out any vibration that stays imaginary with the long wave's own field. By the others, 1/ε∞ − 1/ε₀, as a mean over directions, is 0.314. The longitudinal polar modes that screen most lie between 19 and 81 meV. One mean stands for them only roughly. Of all this, only ε∞ counts as a value.", "Electrons, at Γ: the conductivity mass is 0.60, and α uses ⟨√m⟩² = 0.60. Summed over the polar modes, α is 4.86, and with a mean phonon of 38 meV the length √(ħ/2mω) is 13.0 Å. The polaron is bound by 196 meV, and its mass is 2.2. None of these numbers for the electrons counts as a value, since the crystal would distort.", "Holes, at Γ: the conductivity mass is 3.2, and α uses ⟨√m⟩² = 3.5. Summed over the polar modes, α is 11.59, and with a mean phonon of 38 meV the length √(ħ/2mω) is 5.4 Å. The polaron is bound by 648 meV, and its mass is 1300. With the band's anisotropy, the coupling is taken to add to the polaron's mass as α = 12.92 would in a round band. By direction and band, the masses run from about 2.4 to 8.7 or more, so one mass stands for them only roughly. The polaron's binding and mass are unsure, since so strongly coupled a carrier may well trap itself and hop, which a large polaron's model doesn't describe. None of these numbers for the holes counts as a value, since the crystal would distort."]}, "run_times": {"this_property": ["r²SCAN DFPT Γ-point phonons, permittivity and Born charges with their ground state (8 atoms, 100 k-points): 41 s on 16 vCPUs (AMD EPYC).", "r²SCAN single point with band energies (8 atoms, 100 k-points, bands at 56 k-points): 4 s on 4 vCPUs (AMD EPYC).", "Together these used 11 vCPU-minutes."]}}